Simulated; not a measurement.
{"formula": "Sc6As3P2Te", "space_group": "C2/m", "property": "plasma frequency and Fermi velocity", "method": {"name": "r²SCAN", "program": "The DFT code and BoltzTraP2 26.3.1", "known_error": "In our tests on 28 metals, its plasma frequencies missed the measured ones by 13% in the median and were mostly too high, most of all in the magnets Fe and FeSn, at 1.7 and 2.6 times the measured."}, "notes": ["BoltzTraP2 interpolated the bands from 262 irreducible k-points. The sums over the Fermi surface are at 300 K, without spin–orbit coupling. The plasma frequency is Drude's, unscreened. All electrons are taken to have one mean free path λ, which isn't calculated. Correlations that make electrons heavier are left out."], "values": {"plasma_frequency_eV": 3.16, "rms_fermi_velocity_1e5_m_per_s": 6.46, "resistivity_times_mean_free_path_1e-16_ohm_m2": 32.8, "lowest_plasma_frequency_eV": 2.78, "highest_plasma_frequency_eV": 3.49, "resistivity_times_mean_free_path_along_best_axis_1e-16_ohm_m2": 27.6, "resistivity_times_mean_free_path_along_worst_axis_1e-16_ohm_m2": 42.2}, "structure": {"cell": {"a": 16.886, "b": 3.878, "c": 7.793, "beta": 103.11}, "sites": [["Sc", "4i", 0.1701, 0, 0.0795], ["Sc", "4i", 0.1761, 0, 0.596], ["Sc", "4i", 0.4956, 0, 0.227], ["As", "2a", 0, 0, 0], ["As", "4i", 0.3369, 0, 0.6674], ["P", "4i", 0.3322, 0, 0.1652], ["Te", "2c", 0, 0, 0.5]], "relaxed_in": "r²SCAN", "starting_structure": "a calculated one from the Alexandria database"}, "ground_state": {"method": "r²SCAN", "program": "dft", "energy_above_hull_meV_per_atom": 36, "magnetic_order": "none"}, "notes_on_the_results": {"notes": ["The plasma frequency is 3.49 eV along b, 3.16 at 2° from the normal to the ab plane and 2.78 at 2° from a, with a root mean square of 3.16. On their own k-mesh, these sums have 0.19 states per eV and atom at the Fermi level.", "The resistivity times λ is 27.6 × 10⁻¹⁶ Ω m² along b, 31.6 normal to the ab plane and 42.2 along a, with a harmonic mean of 32.8."]}, "run_times": {"this_property": ["r²SCAN single point with band energies, 3 runs (12 atoms, 200 k-points): from 13 s (bands at 82 k-points) to 21 s (bands at 320 k-points) on 16 vCPUs (AMD EPYC), summing to 51 s.", "BoltzTraP2, band interpolation and Boltzmann transport, 2 runs (12 atoms): 4 s (4 bands, 82 irreducible k-points) and 5 s (5 bands, 262 irreducible k-points) on 4 vCPUs (AMD EPYC).", "Together these used 14 vCPU-minutes."]}}